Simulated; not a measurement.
{"formula": "CdS2O6F2", "space_group": "P-3", "property": "Bader charges", "method": {"name": "r²SCAN+rVV10, with Bader's analysis of the density", "program": "our DFT code", "known_error": "In our tests on over 100 crystals, our DFT code's and VASP's mean charges of an element differed by 0.01 e in the median, and by about 0.3 e at most, in perchlorates, where our DFT code's match a calculation with all the electrons."}, "notes": ["A Bader charge is not an oxidation state: in a salt it's usually smaller, and in an alloy it also counts how the atoms share the space.", "Our own script averages the atoms' charges, and gives any maximum of the density on a bond between two like atoms of a non-metal or metalloid to those atoms.", "The remaining notes are on the crystal's structure and ground state.", "The gap in r²SCAN+rVV10 is typically 20 to 30% too narrow, by our tests."], "structure": {"cell": {"a": 5.129, "c": 6.888}, "sites": [["Cd", "1a", 0, 0, 0], ["S", "2d", "1/3", "2/3", 0.2423], ["O", "6g", 0.0651, 0.3865, 0.1927], ["F", "2d", "1/3", "2/3", 0.4685]], "relaxed_in": "r²SCAN+rVV10", "starting_structure": "a calculated one from the Alexandria database"}, "values": {"mean_charges_e": {"Cd": 1.52, "S": 4.1, "O": -1.38, "F": -0.72}, "mean_basin_volumes_Å3": {"Cd": 14.0, "S": 3.7, "O": 16.3, "F": 15.1}}, "ground_state": {"method": "r²SCAN+rVV10", "program": "our DFT code", "energy_above_hull_meV_per_atom": 0, "magnetic_order": "none"}, "notes_on_the_results": {"notes": ["The basins leave out 5% of the cell, where the density is under 0.001 electrons per bohr³."]}, "run_times": {"this_property": ["Our DFT code, r²SCAN+rVV10 single point with Bader charges (11 atoms, 288 k-points): 25 s on 4 vCPUs (Intel Xeon)."]}}